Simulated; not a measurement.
{"formula": "Mn2TaAl", "space_group": "Fm-3m", "property": "Bader charges", "method": {"name": "r²SCAN, with Bader's analysis of the density", "program": "our DFT code", "known_error": "In our tests on over 100 crystals, our DFT code's and VASP's mean charges of an element differed by 0.01 e in the median, and by about 0.3 e at most, in perchlorates, where our DFT code's match a calculation with all the electrons."}, "notes": ["A Bader charge is not an oxidation state: in a salt it's usually smaller, and in an alloy it also counts how the atoms share the space.", "Our own script averages the atoms' charges, and gives any maximum of the density on a bond between two like atoms of a non-metal or metalloid to those atoms.", "Electrons between the atoms, as in an electride, count as an atom's unless the density has a maximum there.", "The values leave out spin–orbit coupling.", "The remaining notes are on the crystal's structure and ground state.", "The magnetic orders were compared without spin–orbit coupling, which is strong on Ta, and can change which is lowest.", "r²SCAN can give a metal moments that are too large, or that the real one lacks, and can choose the wrong order."], "structure": {"cell": {"a": 6.145}, "sites": [["Mn", "8c", 0.25, 0.25, 0.25], ["Ta", "4a", 0, 0, 0], ["Al", "4b", 0.5, 0.5, 0.5]], "relaxed_in": "r²SCAN", "starting_structure": "a calculated one from the Materials Project"}, "values": {"mean_charges_e": {"Mn": -0.46, "Ta": 0.3, "Al": 0.63}, "mean_basin_volumes_Å3": {"Mn": 14.8, "Ta": 17.0, "Al": 11.4}}, "ground_state": {"method": "r²SCAN", "program": "our DFT code", "energy_above_hull_meV_per_atom": 24, "magnetic_order": "ferrimagnetic"}, "run_times": {"this_property": ["Our DFT code, r²SCAN single point with Bader charges (4 atoms, 15×15×15 k-mesh, spin-polarised): 25 s on 4 vCPUs (AMD EPYC)."]}}